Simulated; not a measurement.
{"formula": "Sc4Ru2RhGa", "space_group": "R-3m", "property": "Mössbauer parameters", "of": {"nucleus": "99Ru"}, "method": {"name": "r²SCAN", "program": "dft", "known_error": "In our tests its isomer shifts missed 11 measured ones by 0.06 mm/s on average, of a range of 1.9."}, "notes": ["The parameters are for atoms at rest. Velocities are for the γ ray of 89.4 keV. The coupling is eQVzz, for the excited level's tabulated quadrupole moment Q of +231 mb (Stone, IAEA, INDC(NDS)-0833, 2021).", "The isomer shift is against Ru metal, from the density at the nucleus by a straight line that is fitted to the measured shifts of 11 sites. Four of those are complex ions, which we calculated in salts of our own choice. We haven't compared this nucleus's calculated couplings with measured ones."], "values": {"sites": {"Ru": {"isomer_shift_mm_per_s": -0.02, "quadrupole_coupling_mm_per_s": -0.23, "Vzz_1e21_V_per_m2": -2.95, "asymmetry": 0, "Vzz_axis": "along c (towards a neighbouring Sc)"}}}, "structure": {"cell": {"a": 4.555, "c": 22.509}, "sites": [["Sc", "6c", 0, 0, 0.1216], ["Sc", "6c", 0, 0, 0.3729], ["Ru", "6c", 0, 0, 0.2486], ["Rh", "3a", 0, 0, 0], ["Ga", "3b", 0, 0, 0.5]], "relaxed_in": "r²SCAN", "starting_structure": "a calculated one from the Alexandria database"}, "ground_state": {"method": "r²SCAN", "program": "dft", "energy_above_hull_meV_per_atom": 27, "magnetic_order": "none"}, "notes_on_the_results": {"notes": ["By Löwdin's projections, Ru's d orbitals hold 7.56 electrons, and dxy + dx²−y² − (dxz + dyz)/2 − dz² is −0.01, with z along the axis of Vzz. These counts move charge from anions to cations, so they compare only between sites with like neighbours, and to about 0.03 electron. A positive imbalance makes Vzz more positive, but uneven p orbitals, which aren't counted, often outweigh it."]}, "run_times": {"this_property": ["r²SCAN single point with electric field gradients (8 atoms, 2,916 k-points): 15 s on 16 vCPUs (AMD EPYC).", "r²SCAN single point with electric field gradients (8 atoms, 1,372 k-points): 27 s on 4 vCPUs (AMD EPYC).", "r²SCAN single point (8 atoms, 864 k-points): 25 s on 4 vCPUs (AMD EPYC).", "Together these used 7.5 vCPU-minutes."]}}